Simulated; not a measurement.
{"formula": "NaInPu2Cl8", "space_group": "P2/m", "property": "magnetic ordering temperature, exchange couplings and magnons", "method": {"name": "r²SCAN+U (U = 1 eV on Pu) fit to collinear orders' energies, with a classical Monte Carlo", "program": "The DFT code and UppASD 6.0.2", "known_error": "Our tests had too few crystals with such spins to give its error."}, "notes": ["These values belong to the calculated collinear order, which may well not be the real one, and another order would have others.", "The couplings are from the energies of collinear orders, with the relaxed crystal held. 21 runs were made, in cells of up to 24 atoms. The k-meshes have 16 to 36 points.", "The Curie–Weiss temperature is much rougher than an ordering temperature, and can have the wrong sign where couplings compete.", "With the same couplings, quantum spins S would have mean-field and Curie–Weiss temperatures (S + 1)/S times as large as these classical ones.", "With a U the couplings and magnons may still be too strong. Classical spins order too low, which can hide that in the temperature.", "The remaining notes are on the crystal's structure and ground state.", "r²SCAN+U can choose the wrong magnetic order, or give one to a crystal that really has none."], "caution": "Some of these results are doubtful; see the notes after them.", "structure": {"cell": {"a": 6.621, "b": 8.658, "c": 6.649, "beta": 93.62}, "sites": [["Na", "1a", 0, 0, 0], ["In", "1b", 0, 0.5, 0], ["Pu", "2l", 0.5, 0.2446, 0.5], ["Cl", "2m", 0.2797, 0, 0.6483], ["Cl", "2n", 0.2826, 0.5, 0.6264], ["Cl", "4o", 0.2552, 0.2277, 0.1649]], "relaxed_in": "r²SCAN+U (U = 1 eV on Pu)", "starting_structure": "a calculated one from the Alexandria database"}, "values": {"neel_temperature_K": null}, "ground_state": {"method": "r²SCAN+U", "program": "dft", "energy_above_hull_meV_per_atom": 61, "magnetic_order": "antiferromagnetic"}, "notes_on_the_results": {"notes": ["Because of the f moments of Pu, none of the figures below is given as a value.", "They are fitted to E = −Σ J e·e over pairs of unit vectors, so a positive J favours parallel spins. There are 8 couplings, out to 8.0 Å, which take in those of longer bonds. Of the couplings, 1 is too small to tell from none, and taken as none. The fit misses the energies by 0.01 meV per spin, where those energies span 0.91 meV per spin. The spins are Pu 5.0 μB, by the orders' net moments. Spin–orbit coupling is left out, and the functional describes the f moments of Pu badly, so what follows may be far from the truth.", "The chief couplings in meV, each with the first atom's number of such neighbours and how their spins lie: Pu–Pu −0.42 (1 at 4.23 Å, opposed), −0.42 (1 at 4.42 Å, opposed), +0.01 (2 at 6.62 Å, parallel), +0.02 (2 at 6.65 Å, parallel), +0.01 (2 at 7.86 Å, opposed), +0.01 (2 at 7.88 Å, opposed), +0.01 (2 at 7.99 Å, opposed).", "All of one atom's couplings add up to: Pu +0.84 meV. In such a sum each counts as positive where it favours this order. In the model, parallel spins lie 0.79 meV per spin above this order, with the structure held.", "Cooled in UppASD, the model ends in another collinear order, under 0.01 meV per spin below this order. That gain is 1.0% of the cooled state's energy. In that state the Pu–Pu pairs at 6.65 Å that are parallel in this order have a mean cosine of −1.00, and the Pu–Pu pairs at 7.88 Å that are opposed in this order have a mean cosine of +1.00. The gain is under twice what the fit misses its own energies by, so it doesn't show which state is really lower.", "In a classical Monte Carlo (UppASD) the cooled state orders at 0.48 K, against 3.3 K in mean field. That state isn't the collinear order that was calculated. Its couplings of over a twentieth of the strongest join the spins only into chains. The Monte Carlo's figure then rests on what little holds the order together, and on the shape of the sample that was simulated, so it isn't given as a value. Whether and where the real crystal orders would also depend on quantum fluctuations and on the anisotropy, which is left out. The Curie–Weiss temperature is −2.8 K for these classical spins.", "The remaining notes are on the crystal's structure and ground state.", "The ground state's moments on plutonium are the spins alone, without the orbital moments that spin–orbit coupling brings. The real moments on plutonium, and their order, may be quite different, or they may vanish."]}, "run_times": {"this_property": ["r²SCAN+U single point, 2 runs (12 atoms, 36 k-points, spin-polarised): 26 to 37 s each on 4 vCPUs (AMD EPYC).", "r²SCAN+U single point, 19 runs (24 atoms, spin-polarised): from 13 s to 88 s (both of those: 16 k-points) on 16 vCPUs, summing to 10 min.", "UppASD, classical Heisenberg Monte Carlo temperature scan with the model's ground state (2 spins and 12 couplings per cell, supercells of some thousands of spins): 33 s on 16 vCPUs (AMD EPYC).", "Together these used 3.0 vCPU-hours."]}}